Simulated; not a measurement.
{"formula": "Li2CeP2", "space_group": "P-3m1", "property": "dielectric response", "method": {"name": "r²SCAN perturbation theory, at 0 K", "program": "dft", "known_error": "In our tests against measurements, in r²SCAN, electronic permittivities over 5, in transition metals' compounds, were typically 16% too high (12 crystals), and static ones from 20 to 40 were 16% off (20, mostly measured at room temperature)."}, "notes": ["In our tests on crystals that have gaps under 1.5 eV and no Pb or Bi, the electronic permittivity was up to 40% off.", "The indices and the reflectance, at normal incidence, hold well below the gap and above the vibrations, and the polarisability is by Clausius and Mossotti's relation. A single permittivity is a mean over directions, and the single index and the reflectance follow from the mean electronic permittivity. The principal indices are listed lowest first, and the birefringence is their spread.", "Tensors have x along a and y in the plane of a and b, and a Born tensor is that of the atom at its site's listed position, with a row for each direction of the field.", "The listed frequencies are harmonic, at Γ and transverse, with each degenerate set given once. Stability away from Γ wasn't calculated.", "The remaining notes are on the crystal's structure and ground state.", "r²SCAN leaves the 4f electron of trivalent Ce at the Fermi level, which can make an insulator a metal. A partly filled 4f shell has several states in r²SCAN, and a calculation can end in one that is up to 0.1 eV per atom above the lowest."], "caution": "Some of these results are doubtful; see the notes after them.", "structure": {"cell": {"a": 4.152, "c": 6.656}, "sites": [["Li", "2d", "1/3", "2/3", 0.3787], ["Ce", "1a", 0, 0, 0], ["P", "2d", "1/3", "2/3", 0.7687]], "relaxed_in": "r²SCAN", "starting_structure": "a calculated one from the Materials Project"}, "values": {"static_permittivity": 22.3, "electronic_permittivity": 12.2, "ionic_permittivity": 10.1, "refractive_index": 3.5, "principal_refractive_indices": [2.948, 3.74, 3.74], "birefringence": 0.792, "reflectance_below_the_gap": 0.308, "electronic_polarisability_Å3_per_formula_unit": 18.7, "static_permittivity_tensor": [[26.5, 0, 0], [0, 26.5, 0], [0, 0, 13.9]], "electronic_permittivity_tensor": [[14.0, 0, 0], [0, 14.0, 0], [0, 0, 8.69]], "born_charges_e": [{"site": "Li", "mean": 1.01, "tensor": [[0.79, 0, 0], [0, 0.79, 0], [0, 0, 1.46]]}, {"site": "Ce", "mean": 4.52, "tensor": [[5.83, 0, 0], [0, 5.83, 0], [0, 0, 1.88]]}, {"site": "P", "mean": -3.27, "tensor": [[-3.7, 0, 0], [0, -3.7, 0], [0, 0, -2.4]]}], "infrared_active_frequencies_cm-1": [179, 241, 316, 344], "permittivity_that_each_adds": [5.96, 0.67, 2.41, 1.08], "other_optical_frequencies_cm-1": [191, 271, 349, 364], "highest_polar_longitudinal_frequency_cm-1": 410}, "ground_state": {"method": "r²SCAN", "program": "dft", "energy_above_hull_meV_per_atom": 10, "magnetic_order": "none"}, "notes_on_the_results": {"notes": ["The least direct gap is only 0.95 eV in r²SCAN, whose gaps are usually too narrow, so the electronic permittivity and the figures that grow with it may be too large. In our tests r²SCAN's ε∞ was 7% above measurement in GaAs, but 29% in Cu₂O, whose band edge has d states.", "Of the 10.1 that the ions add to the mean permittivity, 5.96 comes from the vibration at 179 cm⁻¹ (kinetic energy 47% P, 35% Ce and 18% Li), 2.41 from that at 316 cm⁻¹ (76% Li and 24% P) and 1.08 from that at 344 cm⁻¹ (92% Li). The polar vibrations' mean frequency, weighted by what each adds and taken over inverse squares, is 209 cm⁻¹.", "The lowest optical vibration's kinetic energy is 47% P, 35% Ce and 18% Li, and the highest one's 100% Li.", "The structure's symmetry forbids piezoelectricity.", "The remaining notes are on the crystal's structure and ground state.", "At its size, the gap in r²SCAN is typically 20 to 40% too narrow, by our tests, and can be under half the real one.", "Its Ce comes out tetravalent, with no moment, which is doubtful in a compound without N, O, F or Cl: in our tests Ce was trivalent in all 30 such compounds that had a gap and a measured structure, though most of their formulas ask for that. So the real crystal, if it exists, may have moments on Ce, and then a narrower gap or none, whatever the method's usual error."]}, "run_times": {"this_property": ["r²SCAN DFPT Γ-point phonons, permittivity and Born charges with their ground state (5 atoms, 288 k-points, 288-point k-mesh for the field's response in a reduced basis, 1,920-point k-mesh for the sum of the electric susceptibility): 76 s on 16 vCPUs (AMD EPYC)."]}}